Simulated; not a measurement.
{"formula": "Zr2VS4", "space_group": "C2/m", "property": "altermagnetism and spin splitting", "method": {"name": "r²SCAN", "program": "dft", "known_error": "Its classing of a given order agreed with a second analysis for all 137 antiferromagnets in our tests, so it is as sure as the calculated order and structure."}, "notes": ["The remaining notes are on the crystal's structure and ground state.", "Without a U, r²SCAN can turn an insulating sulfide or selenide with moments into a metal, as r²SCAN did GaV₄S₈ in our tests, though most such metals had no gap in HSE06 either.", "r²SCAN can give a metal moments that are too large, or that the real one lacks, and can choose the wrong order."], "values": {"is_altermagnet": false, "largest_spin_moment_within_a_sphere_μB": 2.04}, "structure": {"cell": {"a": 13.625, "b": 3.533, "c": 6.251, "beta": 117.4}, "sites": [["Zr", "4i", 0.2578, 0, 0.2466], ["V", "2a", 0, 0, 0], ["S", "4i", 0.1166, 0, 0.7948], ["S", "4i", 0.3781, 0, 0.7179]], "relaxed_in": "r²SCAN", "starting_structure": "a calculated one from the Alexandria database"}, "ground_state": {"method": "r²SCAN", "program": "dft", "energy_above_hull_meV_per_atom": 27, "magnetic_order": "antiferromagnetic"}, "notes_on_the_results": {"notes": ["In the calculated order, spins are opposed in all of the V–V pairs at 3.53 Å. The real crystal's pattern can be another.", "It isn't an altermagnet, since a translation takes one spin's atoms to the other's, which makes the two spins' bands the same at every k-point. None of the orders that were searched is one."]}}